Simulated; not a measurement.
{"material": "amorphous Si₆₅H₁₄N₁₁O₁₀ at 2.040 g/cm³", "family": "covalent amorphous films", "design": {"base": "Si", "second": "N", "second_percent": 11, "third": "O", "third_percent": 10, "fourth": "H", "fourth_percent": 14, "packing": 85}, "nominal_atomic_percent": {"H": 14.0, "N": 11.0, "O": 10.0, "Si": 65.0}, "method": "One cell of this glass, which learned potentials quenched from the melt and DFT then relaxed. One cell's values scatter about the glass's. Springs hindered gas molecules from forming while it was hot, and O from bonding to C or H. The density is an input. So fast a quench leaves far more dangling bonds than a real film has, and the composition may really crystallise or unmix. VASP then calculated the cells in r²SCAN+rVV10 at one k-point, without spin. A cell counts as relaxed if no force is over 0.15 eV/Å. A learned potential proposes how the ions follow a strain or a field, and directions in which it slides are pinned. That can leave one cell's modulus a fifth too high. The moduli are Voigt's averages, an upper bound. Neighbours are counted within 0.4 Å of the sum of their covalent radii but not across four-membered rings, and their means are over the atoms other than hydrogen. The mean bond length averages each kind of bond's median, and leaves out bonds to hydrogen. The formation energy is from the elements' crystals and molecules, whose runs had their own cutoff and k-meshes, with no correction. The electrons' responses are plain r²SCAN's. The spectrum is of independent electrons on a finer mesh, with the empty bands raised by HSE06's shift. The index is at 633 nm, from ε∞ in a finite field, with that spectrum's dispersion. A defect's absorption can pull a cell's index below √ε∞.", "check_against_measurements": {"summary": "Against measurements on deposited films, at their measured densities, this method's mean error, and its root-mean-square error in a change, were: Young's modulus 15% high and 31% (9 cases, and 4 with no value); index 31% high and 76% (10 cases, and 7 with no value); dielectric constant κ 4% low and 23% (13 cases, and 1 with no value). Over amorphous materials of all sorts, they were 1% high and 2% for 50 bond lengths, and 1% high and 13% for 53 coordination numbers. The index did no better than predicting no change. No formation energy or thermal conductivity was compared.", "properties": {"Young's modulus": {"bar": "missed, with an error in a change of 31%, against a bar of 22% and 143% for predicting no change", "least_change_taken_as_resolved": "37%"}, "dielectric constant κ": {"bar": "missed, with an error in a change of 23%, against a bar of 15% and 40% for predicting no change", "least_change_taken_as_resolved": "27%"}, "mean bond length": {"bar": "missed, with an error in a change of 2.7% among films, against a bar of 2% and 22% for predicting no change", "least_change_taken_as_resolved": "4%"}, "mean coordination number": {"bar": "missed, with an error in a change of 13% (15% among films), against a bar of 10% and 69% for predicting no change", "least_change_taken_as_resolved": "17%"}}, "failed": {"refractive index": "an error in a change of 76%, against a bar of 3.5% and 18% for predicting no change"}}, "atoms_in_the_cell": {"H": 16, "N": 12, "O": 11, "Si": 73}, "density_g_per_cm3": 2.04, "youngs_modulus_gpa": 76.227, "mean_coordination": 3.625, "mean_bond_length_angstrom": 2.147, "formation_energy_ev_per_atom": -0.372, "pressure_gpa": -1.142, "static_dielectric_constant": 10.482, "refractive_index": 3.065, "bulk_modulus_gpa": 46.745, "shear_modulus_gpa": 31.031, "electronic_dielectric_constant": 8.332, "hse06_gap_between_levels_at_gamma_ev": 0.763, "failures": [], "structure_from_the_learned_potential": {"cubic_cell_side_angstrom": 12.519, "positions_angstrom": {"H": [[3.797, 0.817, 1.707], [6.699, 0.305, 2.391], [9.18, 0.002, 4.568], [10.572, 8.232, 10.483], [6.391, 3.897, 10.588], [11.501, 1.546, 3.558], [11.258, 1.426, 7.361], [8.119, 2.249, 6.385], [1.955, 8.036, 6.239], [4.635, 0.131, 5.128], [11.356, 7.352, 8.951], [7.353, 4.089, 7.702], [3.328, 0.694, 7.088], [4.518, 4.493, 8.655], [4.845, 2.176, 9.112], [8.952, 4.527, 6.417]], "N": [[6.41, 8.347, 5.029], [5.064, 5.189, 8.167], [5.375, 10.527, 6.396], [6.524, 6.09, 6.095], [9.639, 2.196, 1.192], [4.733, 7.963, 7.363], [8.932, 11.841, 1.715], [4.588, 9.981, 3.608], [7.23, 10.86, 4.0], [6.252, 0.22, 8.098], [6.377, 10.434, 1.38], [8.119, 11.131, 6.561]], "O": [[1.172, 6.243, 0.391], [1.429, 1.279, 11.255], [3.714, 10.825, 1.19], [12.154, 2.989, 10.128], [12.281, 5.573, 10.661], [2.301, 6.252, 10.602], [1.529, 3.922, 11.686], [12.133, 2.36, 0.166], [11.521, 4.162, 1.932], [10.265, 4.236, 12.162], [11.898, 11.274, 6.63]], "Si": [[0.229, 11.558, 1.466], [8.516, 6.21, 3.113], [4.82, 3.239, 5.685], [3.765, 1.152, 5.744], [10.427, 9.43, 4.6], [1.295, 11.685, 3.575], [7.333, 11.482, 2.374], [6.596, 11.282, 7.438], [1.175, 5.5, 11.468], [5.162, 5.765, 3.113], [11.237, 10.389, 7.895], [12.516, 6.471, 6.264], [5.467, 0.22, 11.596], [10.906, 3.235, 0.753], [7.384, 9.655, 9.13], [2.837, 9.903, 3.915], [0.574, 2.627, 11.404], [4.133, 9.621, 7.333], [10.191, 11.76, 11.472], [9.05, 0.68, 0.526], [11.87, 11.276, 9.93], [5.913, 9.974, 4.77], [8.132, 3.096, 1.528], [5.235, 5.751, 0.866], [6.383, 10.632, 12.134], [0.112, 4.315, 3.16], [7.642, 7.104, 5.157], [3.563, 6.608, 4.487], [12.449, 6.572, 3.93], [3.145, 9.394, 9.614], [1.555, 12.386, 12.138], [8.979, 9.948, 7.516], [5.905, 3.685, 3.685], [12.386, 2.341, 4.477], [9.576, 8.27, 11.584], [6.545, 7.634, 10.043], [12.107, 4.534, 7.489], [2.662, 6.975, 9.16], [8.421, 10.275, 11.101], [1.29, 10.437, 10.841], [10.858, 8.705, 0.952], [6.183, 4.649, 7.0], [1.935, 7.596, 1.019], [5.956, 1.198, 9.377], [4.382, 3.727, 1.837], [3.659, 12.378, 0.572], [5.281, 7.322, 5.869], [10.515, 7.61, 3.024], [8.182, 6.424, 11.346], [0.032, 10.499, 5.298], [4.874, 6.805, 8.687], [11.293, 2.612, 6.461], [1.78, 5.421, 7.319], [1.901, 7.772, 3.325], [4.954, 8.964, 11.182], [2.905, 4.575, 5.357], [10.42, 10.993, 1.196], [2.135, 9.51, 6.067], [9.511, 8.073, 6.308], [11.484, 4.463, 9.712], [9.355, 4.429, 10.75], [8.273, 3.879, 3.691], [8.667, 11.173, 4.933], [0.579, 9.422, 0.407], [11.457, 7.987, 7.612], [4.231, 7.874, 0.595], [7.582, 5.5, 0.952], [7.011, 1.68, 0.037], [9.112, 3.187, 5.791], [1.987, 1.379, 4.195], [7.457, 2.84, 10.548], [4.838, 9.83, 1.89], [2.36, 3.521, 3.157]]}}, "structure_relaxed_by_dft": {"cubic_cell_side_angstrom": 12.519, "positions_angstrom": {"H": [[3.896, 0.739, 1.783], [6.676, 0.33, 2.414], [9.174, 0.028, 4.603], [10.593, 8.361, 10.444], [6.421, 3.934, 10.564], [11.585, 1.551, 3.516], [11.245, 1.37, 7.29], [8.156, 2.296, 6.375], [1.888, 7.99, 6.2], [4.682, 0.149, 5.056], [11.147, 7.158, 8.917], [7.405, 4.145, 7.65], [3.383, 0.658, 7.065], [4.48, 4.49, 8.594], [4.841, 2.188, 9.184], [9.027, 4.582, 6.406]], "N": [[6.384, 8.353, 5.008], [5.076, 5.182, 8.155], [5.339, 10.509, 6.402], [6.499, 6.102, 6.06], [9.643, 2.225, 1.208], [4.704, 7.944, 7.326], [8.918, 11.858, 1.738], [4.56, 9.983, 3.608], [7.218, 10.872, 4.02], [6.166, 0.233, 8.065], [6.372, 10.429, 1.403], [8.103, 11.118, 6.597]], "O": [[1.146, 6.281, 0.374], [1.421, 1.276, 11.271], [3.709, 10.789, 1.159], [12.17, 2.976, 10.126], [12.299, 5.573, 10.627], [2.327, 6.22, 10.615], [1.516, 3.927, 11.717], [12.123, 2.363, 0.176], [11.549, 4.211, 1.92], [10.264, 4.248, 12.17], [11.888, 11.221, 6.8]], "Si": [[0.226, 11.577, 1.505], [8.524, 6.256, 3.088], [4.858, 3.242, 5.674], [3.823, 1.149, 5.733], [10.416, 9.468, 4.651], [1.282, 11.719, 3.626], [7.305, 11.501, 2.398], [6.551, 11.288, 7.441], [1.172, 5.502, 11.471], [5.154, 5.752, 3.049], [11.172, 10.253, 7.967], [12.514, 6.442, 6.265], [5.48, 0.228, 11.611], [10.913, 3.257, 0.771], [7.31, 9.682, 9.142], [2.811, 9.917, 3.933], [0.569, 2.631, 11.42], [4.103, 9.599, 7.335], [10.143, 11.789, 11.479], [9.009, 0.72, 0.591], [11.819, 10.994, 10.099], [5.891, 9.981, 4.769], [8.133, 3.164, 1.503], [5.241, 5.709, 0.791], [6.389, 10.643, 12.153], [0.16, 4.351, 3.135], [7.609, 7.107, 5.118], [3.563, 6.593, 4.412], [12.461, 6.609, 3.931], [3.188, 9.366, 9.632], [1.576, 12.423, 12.197], [8.906, 9.88, 7.54], [5.936, 3.699, 3.672], [12.434, 2.375, 4.448], [9.584, 8.292, 11.55], [6.566, 7.623, 10.01], [12.12, 4.496, 7.461], [2.688, 6.95, 9.187], [8.397, 10.277, 11.087], [1.4, 10.462, 10.895], [10.853, 8.737, 0.934], [6.194, 4.656, 6.98], [1.932, 7.617, 0.998], [5.946, 1.188, 9.382], [4.426, 3.667, 1.798], [3.7, 12.365, 0.603], [5.243, 7.316, 5.823], [10.527, 7.675, 3.041], [8.213, 6.434, 11.308], [0.022, 10.539, 5.41], [4.884, 6.802, 8.664], [11.309, 2.58, 6.423], [1.797, 5.427, 7.314], [1.906, 7.789, 3.301], [4.989, 8.927, 11.208], [2.942, 4.582, 5.353], [10.414, 11.027, 1.206], [2.092, 9.472, 6.071], [9.457, 8.045, 6.29], [11.497, 4.447, 9.692], [9.371, 4.408, 10.747], [8.309, 3.925, 3.674], [8.646, 11.201, 4.966], [0.579, 9.459, 0.441], [11.347, 7.858, 7.62], [4.239, 7.849, 0.617], [7.601, 5.537, 0.928], [7.012, 1.729, 0.008], [9.147, 3.234, 5.775], [2.029, 1.406, 4.205], [7.473, 2.856, 10.514], [4.827, 9.802, 1.892], [2.415, 3.542, 3.132]]}}, "run_times": ["melt and quenches on learned NEPs in LAMMPS, and an anneal on PET-MAD-S 1.6, 6 runs (111 to 114 atoms): 4,731 to 9,011 s each on 4 vCPUs (AMD EPYC).", "r²SCAN+rVV10 relaxation in VASP, 6 runs (111 to 114 atoms): 609 to 2,581 s each on 16 vCPUs (AMD EPYC).", "r²SCAN response to a field in VASP, with no result: 8,087 s on 16 vCPUs (AMD EPYC).", "r²SCAN+rVV10 elastic constants in VASP, 6 runs (111 to 114 atoms): 771 to 1,493 s each on 16 vCPUs (AMD EPYC, Intel Xeon).", "HSE06 levels in VASP, 4 runs (111 to 112 atoms): 106 to 212 s each on 16 vCPUs (AMD EPYC, Intel Xeon).", "r²SCAN optical spectrum in VASP, 4 runs (111 to 112 atoms): 453 to 1,111 s each on 16 vCPUs (AMD EPYC).", "r²SCAN response to a field in VASP, 3 runs (111 to 112 atoms): 1,497 to 3,035 s each on 16 vCPUs (AMD EPYC, Intel Xeon).", "r²SCAN+rVV10 force constants in VASP, 3 runs (111 to 112 atoms): 628 to 1,133 s each on 16 vCPUs (AMD EPYC).", "r²SCAN response to a field in VASP (again, by damped steps, as the Born charges had missed their sum rule), 2 runs (111 to 112 atoms): 3,240 to 5,696 s each on 16 vCPUs (AMD EPYC, Intel Xeon)."]}